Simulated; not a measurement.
{"series": "Guests put into the same voids of amorphous ZrB₂, in which only the guest changes", "guest": "Hf", "host": "amorphous ZrB₂", "what": "One extra Hf atom, put in turn into each cell's roomiest void and the roomiest that lies 4.5 Å or more from that, and the lowest way that was found out of the place in which it comes to rest. That can be the site of a host atom, which it has pushed away. These are single hops, often uphill or with neighbours moving too, and not a path across the film.", "method": "Plane-wave PAW DFT in our DFT code, in neutral cells at the host's own lattice, with a Gaussian smearing of 0.1 eV and no vibrational terms. r²SCAN relaxed the atoms to about 0.025 eV/Å, and ran climbing-image elastic bands to 0.06, at the one k-point (¼, ¼, ¼) and without the program's default test that a top has only one unstable direction. Its energies are single points with a search for lower electronic states, on a shifted 2×2×2 mesh, with a smooth cutoff centred on 510 eV, and are extrapolated to no smearing. PBEsol and RPBE have the same structures, scaled to the host's volume in that functional, with no relaxation or search of their own, so a very low barrier can come out negative. They start from r²SCAN's state, or for a foreign guest from V to Ni afresh, with a moment on it.", "search": "The learned potential PET-MAD-S 1.6 let the guest fall, up to six times, to any lower state that it found within 2 Å or behind a barrier under 0.3 eV. It then pulled it in up to 16 directions until it rested in a well 2 Å or more away, and relaxed up to six of those paths. r²SCAN ran up to four of the lowest. From r²SCAN's start, another learned potential then made bands to up to 32 points around the guest, and r²SCAN ran up to three of the lowest. Where r²SCAN met a lower start, both searches proposed again from there, for up to six rounds in all. r²SCAN's lowest band from the last start that moves the guest 1.8 Å or more is given, with any that ends in a well preferred. In 2 of the voids a like guest's result pointed to a much lower path or site, so its path, or its whole structure with this guest in its place, was tried too, with more rounds from any lower start. ", "definitions": "The solution energy is the cell's with the guest, less the host's and that of an atom of the guest's element. Where the host relaxed to a lower state once the guest was taken out, that state is the reference (host_settled_by_eV). The barrier is the path's top over its start, and the top over the element is the sum of those two. Any settling of the glass along the path counts in its top and end. An element's reference is its crystal, relaxed in each functional: hexagonal close-packed Hf. A rate is (kT/h) exp(−barrier/kT), with that prefactor assumed, for a guest that is already at the start. It ignores the hop back, and so is no rate of diffusion. Neighbours lie within 0.45 Å of the sum of the two covalent radii. Charges and volumes are Bader's, and are null where the program warned of unstable basins at or beside the guest, and for Be, whose charges proved erratic. Moments are Hirshfeld's, and in a host that is otherwise no magnet a small one on the cell alone may be an artefact. atoms_near lists those within 3.6 Å of the guest, by their x, y and z from it in Å. band is at the one k-point, and gives each image's distance of the guest from its start in Å, and its energy in eV. Of the other bands, an unfinished one was usually stopped as too high, so its top is no saddle, and one to no well ends under 0.05 eV below its top. band's_warnings are the program's own codes. estimated_change_at_a_relaxed_volume_eV comes from the pressures and the bulk modulus, and isn't included in any value.", "lab_check": "This missed its check. It rests on three loose measurements of Cu's activation energy, with a mark of 25% on average. The last probably includes the energy of solution, and our mean top over the element is 58% under it. We found no value that we could use for amorphous Ta–N, Ta–Si–N, Ti–Si–N, W–N or a carbide. In 32 scored cases in metallic glasses the same barrier was on average 53% off, and too low in all. So these single hops' barriers and rates shouldn't be taken for those of long-range diffusion. No solution energy was checked.", "known_errors": "Sites differ, so in nitrides and carbides a case's mean solution energy has a standard error of about 0.24 eV (34% of its typical size), and its mean barrier one of 0.23 eV (18%). In other hosts those are 0.16 eV (26%) and 0.18 eV (16%). A missed path leaves a barrier too high, and a missed site leaves a solution energy too high and usually its barrier too low. A settling of the glass that no run exposed counts as binding, and leaves a solution energy too low. The later rounds of the search lowered the first round's top by over 0.1 eV in 161 of 791 voids. In 5% of hops the motion across the top is chiefly the host's, so the barrier of the guest's own step may differ. In 15 cases, a search twice as hard from another seed moved 90 solution energies by a mean of 0.24 eV (31% of their mean size): 22 down and 14 up by over 0.1 eV, and at worst by 2.0. It moved 88 barriers by a mean of 0.29 eV (22% of their mean size): 22 down and 24 up by over 0.1 eV, and at worst by 2.5. It moved those 15 cases' mean barriers by a mean of 0.16 eV (12% of their mean size). Going from the one k-point to the mesh moved 1309 barriers of voids and vacancies by a mean of 0.05 eV (5% of their mean size), and a 3×3×3 mesh then moved 16 voids' barriers by a mean of 0.02 eV (1% of their mean size). VASP's r²SCAN, on the same structures, differed from 23 barriers by a mean of 0.005 eV (0.5% of their mean size). The test of a top's order left 13 voids' barriers unchanged, 12 of them in metallic glasses. Three more, in trial cells of nitrides, gave no comparison, as the repeat found a lower start. No larger cell was tried.", "the_host": {"cells": "3 periodic cells with no surface, chosen from four or five for a low energy and no strong Bragg peak, though so small a cell can be partly ordered or demixed. Learned potentials quenched them from the melt (NEP89, under 1 GPa, at about 9 and 40 K/ps). The learned PET-MAD-S 1.6 annealed each briefly and kept whichever of 600 or more local disturbances, swaps of unlike atoms among them, lowered it, and r²SCAN relaxed it to about zero stress. Such a glass can still settle further, and a deposited film can be more porous, less pure or crystalline.", "atoms_in_a_cell": {"B": 80, "Zr": 40}, "in_r²SCAN_without_spin": {"density_g_cm3": 5.58, "one_cell's_rough_bulk_modulus_GPa": 190, "states_at_the_Fermi_level_per_eV_and_atom": 0.25, "mean_Bader_charges_e": {"B": -0.79, "Zr": 1.57}}}, "over_the_voids": {"solution_energy_eV": {"count": 6, "mean": {"r²SCAN": 0.02, "PBEsol": -0.03, "RPBE": 0.1}, "r²SCAN's_range": [-0.96, 1.64], "r²SCAN's_standard_error": 0.41, "methods'_agreement_beyond_0.05_eV": {"on_each_member's_sign": {"agree": 6, "disagree": 0}, "on_each_pair's_order": {"agree": 13, "disagree": 1, "too_close_to_tell": 1}}}, "barrier_eV": {"count": 6, "mean": {"PBEsol": 3.81, "RPBE": 3.56}, "r²SCAN's_range": [1.56, 5.88], "r²SCAN's_standard_error": 0.73, "methods'_agreement_beyond_0.05_eV": {"on_each_member's_sign": {"agree": 6, "disagree": 0}, "on_each_pair's_order": {"agree": 14, "disagree": 0, "too_close_to_tell": 1}}}, "top_over_the_element_eV": {"count": 6, "mean": {"PBEsol": 3.78, "RPBE": 3.66}, "r²SCAN's_range": [2.02, 7.51], "r²SCAN's_standard_error": 0.88, "methods'_agreement_beyond_0.05_eV": {"on_each_member's_sign": {"agree": 6, "disagree": 0}, "on_each_pair's_order": {"agree": 13, "disagree": 2}}}}, "voids": [{"cell": 1, "took_the_site_of_a_host_atom": "B", "solution_energy_eV": {"r²SCAN": -0.39, "PBEsol": -0.51, "RPBE": -0.34}, "barrier_eV": {"r²SCAN": 5.54, "PBEsol": 5.65, "RPBE": 5.39}, "top_over_the_element_eV": {"r²SCAN": 5.15, "PBEsol": 5.14, "RPBE": 5.05}, "end_over_start_eV": {"r²SCAN": 4.0, "PBEsol": 4.4, "RPBE": 3.9}, "log10_of_the_hop's_rate_per_s": {"100 °C": {"r²SCAN": -61.9, "PBEsol": -63.5, "RPBE": -59.8, "spread": 3.7}, "400 °C": {"r²SCAN": -28.3, "PBEsol": -29.2, "RPBE": -27.2, "spread": 2.0}}, "in_r²SCAN": {"start's_distance_from_the_void_Å": 1.1, "at_the_start": {"neighbours": {"B": {"count": 7, "shortest_Å": 2.39, "mean_Å": 2.61}, "Zr": {"count": 9, "shortest_Å": 2.87, "mean_Å": 3.18}}, "charge_e": 1.19, "volume_Å³": 15.1, "moment_μB": 0.0}, "host_atoms_displaced_over_1_Å_at_the_start": {"B": 2}, "rise_in_the_cell's_pressure_on_insertion_GPa": 2.8, "estimated_change_at_a_relaxed_volume_eV": {"solution_energy": -0.18, "barrier": -0.32}, "at_the_top": {"neighbours": {"B": {"count": 5, "shortest_Å": 2.28, "mean_Å": 2.35}, "Zr": {"count": 8, "shortest_Å": 2.64, "mean_Å": 3.23}}, "charge_e": 0.9, "volume_Å³": 16.9, "moment_μB": 0.0, "atoms_near": "B 1.45 -0.50 1.69; B -1.47 -1.32 1.17; B -0.42 -0.44 2.23; B -0.88 -2.13 -0.20; B 2.53 0.05 -0.18; Zr 1.18 2.30 -0.53; Zr 1.44 -2.05 -1.03; Zr -2.02 1.71 1.18; Zr -3.01 -0.67 -0.84; Zr 0.65 -2.82 1.75; B -0.05 3.31 1.26; B -0.87 3.45 -0.24; Zr 0.06 1.77 3.13"}, "moving_most_across_the_top": "B, 2.3 Å from the guest", "at_the_end": {"neighbours": {"B": {"count": 7, "shortest_Å": 2.32, "mean_Å": 2.52}, "Zr": {"count": 8, "shortest_Å": 2.82, "mean_Å": 3.15}}, "charge_e": 1.09, "volume_Å³": 15.1, "moment_μB": 0.0}, "jump_Å": 3.61, "neighbours_left_behind": 11, "other_atoms_that_moved_over_1_Å": ["B 2.5", "B 2.3", "B 1.5"], "band": [[0.0, 0.0], [0.0, 0.65], [0.1, 0.94], [0.1, 1.57], [0.3, 2.87], [1.4, 5.25], [2.1, 5.57], [2.2, 5.61], [2.9, 5.1], [3.3, 4.88], [3.6, 4.06]], "other_bands'_tops_eV": ["6.40 (unfinished)"], "moved_with_spin": false, "rise_in_the_cell's_pressure_from_start_to_top_GPa": 1.92}}, {"cell": 1, "took_the_site_of_a_host_atom": "B", "solution_energy_eV": {"r²SCAN": 0.32, "PBEsol": 0.23, "RPBE": 0.34}, "barrier_eV": {"r²SCAN": 1.98, "PBEsol": 1.96}, "top_over_the_element_eV": {"r²SCAN": 2.3, "PBEsol": 2.2, "RPBE": 2.21}, "end_over_start_eV": {"r²SCAN": 1.23, "PBEsol": 1.1, "RPBE": 1.19}, "log10_of_the_hop's_rate_per_s": {"100 °C": {"r²SCAN": -13.8, "PBEsol": -13.6, "RPBE": -12.4, "spread": 1.4}, "400 °C": {"r²SCAN": -1.6, "PBEsol": -1.6, "RPBE": -0.8, "spread": 0.8}}, "in_r²SCAN": {"start's_distance_from_the_void_Å": 1.7, "at_the_start": {"neighbours": {"B": {"count": 8, "shortest_Å": 2.31, "mean_Å": 2.5}, "Zr": {"count": 8, "shortest_Å": 2.8, "mean_Å": 3.25}}, "charge_e": 1.42, "volume_Å³": 13.8, "moment_μB": 0.0, "atoms_near": "B -1.08 0.59 -1.95; B -1.50 0.02 1.76; B 2.08 -0.74 0.84; B 2.22 0.85 0.29; B -1.03 2.05 -0.87; B 1.60 0.68 1.89; B -1.72 1.66 1.10; Zr 0.06 -1.74 2.19; B -0.65 -2.88 0.04; Zr 1.26 1.56 -2.29; Zr -2.66 -1.49 0.16; Zr 0.31 2.99 0.83; Zr -1.01 -1.95 -2.64; Zr 1.88 -2.87 -0.31; Zr -3.22 1.11 -0.82"}, "host_atoms_displaced_over_1_Å_at_the_start": {"B": 3}, "rise_in_the_cell's_pressure_on_insertion_GPa": 3.33, "estimated_change_at_a_relaxed_volume_eV": {"solution_energy": -0.26, "barrier": -0.04}, "at_the_top": {"neighbours": {"B": {"count": 6, "shortest_Å": 2.2, "mean_Å": 2.49}, "Zr": {"count": 8, "shortest_Å": 2.82, "mean_Å": 3.26}}, "charge_e": 1.09, "volume_Å³": 15.7, "moment_μB": 0.0, "atoms_near": "B -1.60 1.25 0.85; B -2.10 0.77 -0.70; B 1.31 1.52 1.23; B 1.59 0.00 1.90; B -1.21 -2.16 1.16; Zr 1.41 -2.27 0.91; B -1.30 1.08 -2.30; Zr -1.80 -1.53 -1.63; Zr 0.81 2.54 -1.16; Zr -0.45 -0.86 3.15; Zr 3.30 0.56 -0.07; Zr 1.52 -1.17 -2.84; B -2.05 1.27 2.49; B 0.23 -3.14 -1.50; Zr -3.15 -0.69 1.38; B -0.72 -3.46 0.10; B 1.19 1.54 2.97"}, "moving_most_across_the_top": "B, 2.2 Å from the guest", "at_the_end": {"neighbours": {"B": {"count": 7, "shortest_Å": 2.32, "mean_Å": 2.58}, "Zr": {"count": 7, "shortest_Å": 2.6, "mean_Å": 3.12}}, "charge_e": 1.15, "volume_Å³": 15.1, "moment_μB": 0.0}, "jump_Å": 1.93, "neighbours_left_behind": 6, "other_atoms_that_moved_over_1_Å": ["B 1.8", "B 1.1"], "band": [[0.0, 0.0], [0.1, 0.17], [0.1, 0.32], [0.4, 0.33], [0.6, 0.56], [0.9, 1.59], [1.1, 1.93], [1.5, 2.1], [1.8, 1.96], [1.9, 1.48], [1.9, 1.33]], "other_bands'_tops_eV": ["2.80", "2.80", "3.18", "5.41 (unfinished)"], "moved_with_spin": false, "rise_in_the_cell's_pressure_from_start_to_top_GPa": 0.28}}, {"cell": 2, "solution_energy_eV": {"r²SCAN": 0.46, "PBEsol": 0.15, "RPBE": 0.44}, "barrier_eV": {"r²SCAN": 1.56, "PBEsol": 1.92, "RPBE": 1.58}, "top_over_the_element_eV": {"r²SCAN": 2.02, "PBEsol": 2.06, "RPBE": 2.02}, "end_over_start_eV": {"r²SCAN": 0.75, "PBEsol": 1.08, "RPBE": 0.92}, "log10_of_the_hop's_rate_per_s": {"100 °C": {"r²SCAN": -8.1, "PBEsol": -13.0, "RPBE": -8.5, "spread": 4.9}, "400 °C": {"r²SCAN": 1.5, "PBEsol": -1.2, "RPBE": 1.3, "spread": 2.7}}, "in_r²SCAN": {"start's_distance_from_the_void_Å": 0.7, "at_the_start": {"neighbours": {"B": {"count": 6, "shortest_Å": 2.32, "mean_Å": 2.56}, "Zr": {"count": 9, "shortest_Å": 2.73, "mean_Å": 3.22}}, "charge_e": 0.74, "volume_Å³": 16.9, "moment_μB": 0.0}, "host_atoms_displaced_over_1_Å_at_the_start": {"B": 1}, "rise_in_the_cell's_pressure_on_insertion_GPa": 2.19, "estimated_change_at_a_relaxed_volume_eV": {"solution_energy": -0.11, "barrier": -0.16}, "at_the_top": {"neighbours": {"B": {"count": 6, "shortest_Å": 2.32, "mean_Å": 2.67}, "Zr": {"count": 8, "shortest_Å": 2.6, "mean_Å": 3.19}}, "charge_e": 0.9, "volume_Å³": 16.8, "moment_μB": 0.0, "atoms_near": "B 1.52 0.46 1.69; B -0.97 0.79 -2.24; Zr 0.93 2.10 -1.22; B 0.47 0.11 -2.61; B 0.46 1.61 2.06; Zr -0.13 -2.69 0.58; Zr -1.55 -1.37 -1.83; B 2.10 -0.07 -1.93; B 1.89 -1.20 1.90; B -2.63 -1.54 0.41; Zr -0.15 -0.61 3.16; Zr 3.34 -0.13 0.28; B -1.83 2.39 1.48; Zr -2.53 1.97 -1.07; B 1.48 -2.83 -1.42; Zr -2.80 0.26 2.12; B -0.93 1.88 2.88; B 2.75 -1.76 -1.49"}, "moving_most_across_the_top": "the guest", "at_the_end": {"neighbours": {"B": {"count": 8, "shortest_Å": 2.34, "mean_Å": 2.58}, "Zr": {"count": 7, "shortest_Å": 2.56, "mean_Å": 3.07}}, "charge_e": 1.06, "volume_Å³": 14.4, "moment_μB": 0.0}, "jump_Å": 1.89, "neighbours_left_behind": 7, "other_atoms_that_moved_over_1_Å": ["B 1.8", "B 1.7", "B 1.2"], "band": [[0.0, 0.0], [0.1, 0.11], [0.1, 0.71], [0.1, 1.26], [0.2, 1.13], [0.2, 0.58], [0.2, 0.6], [0.4, 1.27], [1.0], [1.6, 1.37], [1.9, 1.04]], "other_bands'_tops_eV": ["2.87", "3.01", "3.36", "3.32 (unfinished)", "3.91 (unfinished)"], "proposed_paths_that_gave_no_band": 1, "moved_with_spin": false, "rise_in_the_cell's_pressure_from_start_to_top_GPa": 1.25}}, {"cell": 2, "took_the_site_of_a_host_atom": "Zr", "solution_energy_eV": {"r²SCAN": 1.64, "PBEsol": 2.19, "RPBE": 1.8}, "barrier_eV": {"r²SCAN": 5.88, "PBEsol": 6.09, "RPBE": 5.66}, "top_over_the_element_eV": {"r²SCAN": 7.51, "PBEsol": 8.27, "RPBE": 7.46}, "end_over_start_eV": {"r²SCAN": 5.32, "PBEsol": 5.74, "RPBE": 5.14}, "log10_of_the_hop's_rate_per_s": {"100 °C": {"r²SCAN": -66.5, "PBEsol": -69.3, "RPBE": -63.5, "spread": 5.8}, "400 °C": {"r²SCAN": -30.8, "PBEsol": -32.4, "RPBE": -29.2, "spread": 3.2}}, "in_r²SCAN": {"start's_distance_from_the_void_Å": 5.0, "at_the_start": {"neighbours": {"B": {"count": 12, "shortest_Å": 2.35, "mean_Å": 2.58}, "Zr": {"count": 7, "shortest_Å": 3.32, "mean_Å": 3.52}}, "charge_e": null, "moment_μB": 0.0, "atoms_near": "B -0.05 1.52 -1.79; B 1.20 1.94 -0.94; B 2.27 0.99 -0.04; B -2.05 -1.37 0.41; B -1.81 -1.25 -1.26; B 1.14 -1.81 -1.40; B 2.10 0.38 1.49; B 0.55 0.78 2.43; B -0.32 -1.39 -2.19; B -2.60 0.03 -0.30; B -1.05 -1.65 1.82; B -0.82 -0.26 2.88; Zr 1.70 0.15 -2.85; Zr 1.33 -1.67 2.56; Zr -2.07 0.66 -2.59; Zr 1.44 2.87 1.37; Zr 3.40 -1.08 -0.18"}, "host_atoms_displaced_over_1_Å_at_the_start": {"B": 5, "Zr": 2}, "rise_in_the_cell's_pressure_on_insertion_GPa": 4.66, "estimated_change_at_a_relaxed_volume_eV": {"solution_energy": -0.49, "barrier": -0.58}, "at_the_top": {"neighbours": {"B": {"count": 12, "shortest_Å": 2.31, "mean_Å": 2.6}, "Zr": {"count": 6, "shortest_Å": 2.66, "mean_Å": 3.38}}, "charge_e": 1.52, "volume_Å³": 13.0, "moment_μB": 0.0, "atoms_near": "B 0.09 -2.09 0.98; B -1.56 -1.56 0.77; B -0.46 2.11 -1.05; B 1.68 -1.54 0.77; B 1.07 2.08 -0.62; B 1.58 1.74 0.90; B 1.95 0.33 1.72; B -1.98 -0.17 1.72; Zr 2.51 0.06 -0.90; B 0.38 -1.47 -2.27; Zr -2.58 0.78 -0.47; B -0.88 -1.31 2.30; B -0.93 -0.55 -2.74; B 0.85 1.86 -2.24; Zr -1.79 -2.45 -1.34"}, "moving_most_across_the_top": "the guest", "at_the_end": {"neighbours": {"B": {"count": 9, "shortest_Å": 2.3, "mean_Å": 2.47}, "Zr": {"count": 6, "shortest_Å": 2.64, "mean_Å": 3.1}}, "charge_e": 1.47, "volume_Å³": 12.7, "moment_μB": 0.0}, "jump_Å": 3.06, "neighbours_left_behind": 13, "other_atoms_that_moved_over_1_Å": ["B 1.3", "Zr 1.0"], "band": [[0.0, 0.0], [0.1, 0.4], [0.0, 0.95], [0.5, 2.38], [0.9, 4.2], [1.5, 5.31], [2.1, 5.9], [2.6, 5.78], [2.9, 5.61], [3.1, 5.47]], "other_bands'_tops_eV": ["6.73 (unfinished)", "8.48 (unfinished)", "8.81 (unfinished)"], "moved_with_spin": false, "rise_in_the_cell's_pressure_from_start_to_top_GPa": 2.24}}, {"cell": 3, "solution_energy_eV": {"r²SCAN": -0.96, "PBEsol": -0.96, "RPBE": -0.84}, "barrier_eV": {"PBEsol": 4.08, "RPBE": 3.87}, "top_over_the_element_eV": {"PBEsol": 3.11, "RPBE": 3.03}, "end_over_start_eV": {"PBEsol": 3.08, "RPBE": 2.72}, "log10_of_the_hop's_rate_per_s": {"100 °C": {"r²SCAN": -44.0, "PBEsol": -42.2, "RPBE": -39.3, "spread": 4.7}, "400 °C": {"r²SCAN": -18.4, "PBEsol": -17.4, "RPBE": -15.8, "spread": 2.6}}, "in_r²SCAN": {"start's_distance_from_the_void_Å": 1.2, "at_the_start": {"neighbours": {"B": {"count": 9, "shortest_Å": 2.33, "mean_Å": 2.59}, "Zr": {"count": 8, "shortest_Å": 2.9, "mean_Å": 3.36}}, "charge_e": 1.52, "volume_Å³": 13.9, "moment_μB": 0.0, "atoms_near": "B 0.77 2.08 -0.72; B -1.10 -1.60 1.43; B -1.26 -0.06 2.14; B -1.80 -0.83 -1.56; B 2.36 -0.63 -0.95; B 2.41 -0.91 0.67; B -1.65 1.44 1.50; B 2.10 1.13 -1.33; B -0.63 -2.02 -1.90; Zr 0.97 -2.73 -0.04; Zr -1.43 1.75 -1.95; Zr -3.20 -0.35 0.30; B 1.04 1.94 -2.41; Zr 2.51 1.62 1.32; Zr 1.02 -1.42 2.78"}, "host_atoms_displaced_over_1_Å_at_the_start": {"B": 4, "Zr": 1}, "rise_in_the_cell's_pressure_on_insertion_GPa": 3.19, "estimated_change_at_a_relaxed_volume_eV": {"solution_energy": -0.22, "barrier": -0.19}, "at_the_top": {"neighbours": {"B": {"count": 6, "shortest_Å": 2.28, "mean_Å": 2.47}, "Zr": {"count": 8, "shortest_Å": 2.92, "mean_Å": 3.33}}, "charge_e": 1.0, "volume_Å³": 17.7, "moment_μB": 0.0, "atoms_near": "B 0.81 -1.18 -1.78; B -0.29 1.83 -1.34; B 0.39 -2.28 -0.59; B 1.20 1.97 -0.68; B 1.80 -1.69 0.27; Zr -0.01 2.42 1.64; Zr -1.99 -2.09 -0.47; Zr 1.53 -0.77 2.42; B -1.58 2.47 -0.45; Zr -0.76 -0.03 -3.17; B 3.31 -0.85 0.42; Zr -1.56 -1.01 2.90; Zr 3.13 1.55 0.71; B 0.04 0.74 3.50"}, "moving_most_across_the_top": "the guest", "at_the_end": {"neighbours": {"B": {"count": 7, "shortest_Å": 2.25, "mean_Å": 2.47}, "Zr": {"count": 8, "shortest_Å": 3.03, "mean_Å": 3.25}}, "charge_e": 1.2, "volume_Å³": 16.7, "moment_μB": 0.0}, "jump_Å": 3.4, "neighbours_left_behind": 11, "other_atoms_that_moved_over_1_Å": ["B 3.2", "B 2.2", "B 2.1", "Zr 1.1", "B 1.1", "Zr 1.1"], "band": [[0.0, 0.0], [0.2, 0.2], [0.5, 0.69], [1.0, 1.51], [1.4, 2.73], [1.8, 2.87], [2.1, 3.43], [2.6, 4.21], [3.3, 3.49], [3.4, 3.26], [3.4, 2.88]], "moved_with_spin": false, "rise_in_the_cell's_pressure_from_start_to_top_GPa": 1.16}}, {"cell": 3, "doubts": ["Some of these results are doubtful; see the notes after them."], "solution_energy_eV": {"r²SCAN": -0.95, "PBEsol": -1.24, "RPBE": -0.82}, "barrier_eV": {"PBEsol": 3.15, "RPBE": 3.0}, "top_over_the_element_eV": {"PBEsol": 1.91, "RPBE": 2.18}, "end_over_start_eV": {"PBEsol": 0.09, "RPBE": 0.06}, "log10_of_the_hop's_rate_per_s": {"100 °C": {"r²SCAN": -31.9, "PBEsol": -29.7, "RPBE": -27.6, "spread": 4.3}, "400 °C": {"r²SCAN": -11.7, "PBEsol": -10.4, "RPBE": -9.3, "spread": 2.4}}, "host_settled_by_eV": {"r²SCAN": 0.49}, "in_r²SCAN": {"start's_distance_from_the_void_Å": 0.9, "at_the_start": {"neighbours": {"B": {"count": 8, "shortest_Å": 2.36, "mean_Å": 2.54}, "Zr": {"count": 8, "shortest_Å": 2.89, "mean_Å": 3.19}}, "charge_e": 1.1, "volume_Å³": 15.3, "moment_μB": 0.0, "atoms_near": "B -0.84 -1.77 -1.32; B 2.16 0.75 0.74; B 2.05 0.98 -1.04; B 0.42 -2.45 -0.25; B 1.11 1.60 1.70; B -0.50 1.92 1.70; B -2.36 -1.05 -0.67; B -0.58 -0.61 -2.59; Zr 0.42 2.83 -0.39; Zr 1.57 -1.41 -1.97; Zr -2.71 0.74 0.86; Zr -1.51 -2.35 1.44; Zr 1.69 -1.97 1.77; Zr -0.42 0.04 3.22"}, "host_atoms_displaced_over_1_Å_at_the_start": {"B": 9, "Zr": 1}, "rise_in_the_cell's_pressure_on_insertion_GPa": 1.42, "estimated_change_at_a_relaxed_volume_eV": {"solution_energy": -0.16, "barrier": -0.12}, "at_the_top": {"neighbours": {"B": {"count": 8, "shortest_Å": 2.44, "mean_Å": 2.61}, "Zr": {"count": 8, "shortest_Å": 2.84, "mean_Å": 3.3}}, "charge_e": 1.33, "volume_Å³": 15.1, "moment_μB": 0.0, "atoms_near": "B 2.39 0.23 0.42; B 1.53 1.30 1.41; B -0.05 1.60 1.86; B -0.55 -2.12 -1.12; B -2.08 -1.51 -0.44; B -0.30 -1.01 -2.43; B 0.65 -2.75 0.01; Zr 1.86 -1.54 -1.51; Zr -2.67 0.20 1.07; B -0.04 2.40 -1.71; Zr -2.22 1.21 -2.12; B -2.10 2.54 0.15; Zr 2.22 2.17 -1.27; Zr -0.25 -0.35 3.35; Zr -1.25 -2.70 1.67; B -1.26 2.76 1.76; Zr 1.89 -2.32 2.00"}, "moving_most_across_the_top": "B, 5.9 Å from the guest", "at_the_end": {"neighbours": {"B": {"count": 10, "shortest_Å": 2.32, "mean_Å": 2.49}, "Zr": {"count": 8, "shortest_Å": 3.07, "mean_Å": 3.53}}, "charge_e": 1.69, "volume_Å³": 13.6, "moment_μB": 0.0}, "jump_Å": 2.65, "neighbours_left_behind": 8, "other_atoms_that_moved_over_1_Å": ["Zr 2.8", "B 2.1", "B 1.7", "B 1.1", "B 1.1"], "band": [[0.0, 0.0], [0.2, 1.03], [0.4, 3.08], [0.5, 3.2], [0.6, 1.89], [1.7, 1.53], [2.6, 0.16]], "other_bands'_tops_eV": ["6.12", "6.52 (unfinished)"], "proposed_paths_that_gave_no_band": 1, "moved_with_spin": false, "rise_in_the_cell's_pressure_from_start_to_top_GPa": 0.77}, "notes_on_the_results": {"doubts": ["The motion across the top is chiefly that of other atoms, so the barrier of the hopping atom's own step may differ.", "The host settled by 0.5 eV around this guest, so its cell is no longer quite the one that other guests met."]}}], "run_times": ["a search for paths on the learned potential PET-MAD-S 1.6 (121 atoms): 3,075 s on 16 vCPUs (Intel Xeon).", "r²SCAN relaxations and elastic bands in our DFT code, for a guest in a void, 22 runs (121 atoms): 14 to 114 s each on one H100.", "searches for saddles and their ends with a learned potential, and not DFT, 11 runs (121 atoms): 37 to 96 s each on one shared H100.", "searches for lower electronic states, and single points in r²SCAN, PBEsol and RPBE, in our DFT code, 9 runs (120 to 121 atoms): 22 to 82 s each on one H100.", "a search for paths on the learned potential PET-MAD-S 1.6, 5 runs (121 atoms): 715 to 3,178 s each on 4 vCPUs (AMD EPYC, Intel Xeon).", "r²SCAN relaxation of an element's crystal in our DFT code (2 atoms): 15 s on 8 vCPUs (AMD EPYC).", "PBEsol relaxation of an element's crystal in our DFT code (2 atoms): 10 s on 8 vCPUs (AMD EPYC).", "RPBE relaxation of an element's crystal in our DFT code (2 atoms): 11 s on 8 vCPUs (AMD EPYC).", "searches for lower electronic states, and single points in r²SCAN, PBEsol and RPBE, in our DFT code (120 atoms): 20 s on one H200."]}